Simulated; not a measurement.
{"formula": "SrCaZnP2", "space_group": "Cmc2_1", "property": "point defect", "of": {"defect": "Ca on Sr's site"}, "method": {"name": "DD-RSH-CAM supercell at one k-point, with the atoms held where r²SCAN left them after a search in PBEsol, and corrected for its size", "program": "VASP 6.6.1, with our DFT code for the band gap and the permittivities, and pydefect 0.10.1 for the correction"}, "notes": ["Charges from +2 to −2 were calculated, in a supercell of 50 atoms whose images lie 11.0 Å apart. There, at one mean-value k-point, away from Γ, VASP relaxed 15 defect structures with PBEsol, and then, with r²SCAN, the best at each charge that the defect held. A relaxation stops, often at its first step in the second functional, once it is predicted to gain under 4 meV more in the first or 8 meV in the second, and that gain is counted. One that runs out of steps may have up to 50 meV left. The size correction (after Kumagai and Oba) uses a static permittivity of 15.1 to 17.3 by axis.", "An electron that might trap itself beside it wasn't sought. Only the nearest neighbours are listed, so longer bonds may be left out."], "values": {"host_band_gap_eV": 1.22, "stable_charges": [0], "transition_levels": []}, "structure": {"cell": {"a": 4.075, "b": 16.369, "c": 7.348}, "sites": [["Sr", "4a", 0, 0.0315, 0], ["Ca", "4a", 0, 0.2065, 0.33], ["Zn", "4a", 0, 0.3789, 0.1061], ["P", "4a", 0, 0.171, 0.7285], ["P", "4a", 0, 0.4235, 0.7988]], "relaxed_in": "r²SCAN", "starting_structure": "a calculated one, made by putting other elements into a structure from the Materials Project or the Crystallography Open Database and relaxing it with the learned potential PET-OMat"}, "ground_state": {"method": "r²SCAN", "program": "our DFT code", "energy_above_hull_meV_per_atom": 62, "magnetic_order": "none"}, "notes_on_the_results": {"notes": ["VASP then ran DD-RSH-CAM on one of the defect's structures and on the perfect cell, with the atoms held. Those are the states that were stable in r²SCAN or might become so, and the hybrid hasn't tested any other charge. The valence-band top is the perfect cell's highest level, moved by r²SCAN's step from its k-point to the true top, and the gap of 1.2 eV is DD-RSH-CAM's by our DFT code. DD-RSH-CAM's share of exact exchange falls from 100% at short range to 12% at long range, which is the inverse of the crystal's electronic permittivity, and is half way between at 0.4 Å.", "The defect is neutral at every Fermi level, with no level found in the gap. No positive state was found to be stable in the gap. No negative state was found to be stable in the gap.", "Counting from the valence-band top, the study from r²SCAN's energies, in HSE06's gap of 1.0 eV, has no level in the gap.", "At a charge of 0, it has 5 P at 2.94 to 3.04 Å and 2 Zn at 3.23 Å, where Sr had 5 P at 3.03 to 3.08 Å and 2 Zn at 3.32 Å.", "The remaining notes are on the crystal's structure and ground state.", "The crystal lies 62 meV per atom above another structure of this formula, one from OQMD in space group Cmc2_1 too but with its atoms arranged differently.", "At its size, the gap in r²SCAN is typically 20 to 40% too narrow, by our tests, and can be under half the real one."], "on_the_method": {"known_error": "This sort of defect wasn't checked systematically, but donors' levels deeper than 0.1 eV were 0.4 eV from measured ones on average, and anion vacancies' 0.2 eV."}}, "run_times": {"this_property": ["Our DFT code, r²SCAN DFPT permittivity and Born charges with their ground state (10 atoms, 120 k-points, 630-point k-mesh for the density and further k-points of its own for the field's response): 76 s on 16 vCPUs (AMD EPYC).", "Our DFT code, RPA@r²SCAN dielectric matrix at one q-point with its ground state (10 atoms, 4 k-points, 1,022 empty bands, 150 eV screening cutoff): 24 s on 16 vCPUs (AMD EPYC).", "Our DFT code, DD-RSH-CAM single point (10 atoms, 80 k-points): 84 s on 16 vCPUs (AMD EPYC).", "Our DFT code, DD-RSH-CAM's screened stand-in single point with band energies (10 atoms, 80 k-points, bands at 2 k-points): 1.8 min on 16 vCPUs (AMD EPYC).", "Our DFT code, r²SCAN single point (10 atoms, 48 k-points): 10 s on 4 vCPUs (AMD EPYC).", "Our DFT code, HSE06 single point with band energies (10 atoms, 80 k-points, bands at 2 k-points): 1.7 min on 16 vCPUs (AMD EPYC).", "Our DFT code, r²SCAN single point with band energies (10 atoms, 80 k-points, bands at 4 k-points): 14 s on 4 vCPUs (AMD EPYC).", "Our DFT code, r²SCAN DFPT Γ-point phonons, permittivity and Born charges with their ground state (10 atoms, 120 k-points, 630-point k-mesh for the density and further k-points of its own for the field's response): 1.8 min on 16 vCPUs (AMD EPYC).", "pydefect, finite-size charge corrections, 12 runs: 2 to 3 s each on 4 vCPUs (AMD EPYC), summing to 27 s.", "Its runs, timed or not, include those on the perfect crystal, and the semilocal search for the defect's structures."]}}